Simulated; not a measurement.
{"material": "amorphous SiO₂/largely crystalline HfO₂ with an oxide layer of In, at 10.9×10¹⁴ cations/cm²", "family": "thinner and thicker dipole layers between amorphous silica and largely crystalline hafnia", "design": {"dopant": "In", "codopant": null, "share": 50, "cations": 12}, "added_cations_1e14_per_cm2": {"In": 10.88}, "method": "Learned potentials made this structure. NEP89 quenched the two films, and PET-MAD relaxed them, and then, with every mass set to 25 u, melted the middle of the stack at 5000 K, held it at 3200 K for 4.5 ps, cooled it to 1400 K in 9 ps and then to 100 K, and relaxed it. r²SCAN at 500 eV (PAW, Γ point, dipole correction) then relaxed it for up to 12 steps, towards 0.12 eV/Å. Atoms tagged 0 stayed where the potentials put them, and those tagged 2 moved as one body. The undoped stacks' and crystalline oxides' values were calculated beforehand in the DFT code, with the same PAW files. A threshold shift is the vacuum step of a blank, which is the same stack with a layer of HfO₂, less this stack's. The blank's layer has as many cations as this one. What HSE06 adds to the blank is taken from a blank with eight. No cell was tested for whether bonds still join the silica to the hafnia.", "check_against_measurements": "At this dose the method failed its check. With La, Al and Y, mean shifts from the blank were 0.37 V off, where predicting no shift gives 0.29, though the three came out in the measured order. From the stack with no layer, which wasn't the check's zero, they were 0.20 V off. The measured values were interpolated or scaled from other doses, and the other elements and quantities are unchecked at this one. No measured shift was compared for In.", "limits": "There is no silicon channel, gate metal or fixed charge, and the layer was put at the interface by hand. The potentials have no explicit long-range electrostatics. PET-MAD's energies favour large dipoles more than r²SCAN's do, so it probably exaggerates differences between layers. The slab's free faces can set its gap. The melt's height is fixed by an assumed volume for each oxide, which the added thickness mostly repeats.", "note": "This is one small glass. Its step scatters from glass to glass by 0.6 to 1.2 V, depending on the layer, so only the mean of many is a prediction. A state's shares are as the DFT code divides it among the atoms, and another division would give other shares.", "zero_of_the_shifts": "The blank only adds HfO₂ to HfO₂, which should shift nothing, yet its vacuum step lies 0.41 ± 0.05 V from that of the stack with no layer, for an unknown cause. So the zero of these shifts is unsure by about that much, and those from the blank were mostly more negative than the measured ones. This layer's mean shift is negative from the blank and positive from the stack with no layer, so the calculation doesn't show which way it moves a threshold.", "threshold_shift_of_all_cells_V": {"mean": -0.212, "standard_error": 0.07, "cells": 126, "mean_from_the_stack_with_no_layer": 0.197}, "r2SCAN": {"vacuum_step_hafnia_less_silica_eV": -2.177, "slab_gap_eV": 2.127, "highest_filled_state_shares": {"O": 0.95, "Si": 0.03, "Hf": 0.0, "In": 0.02}, "lowest_empty_state_shares": {"O": 0.56, "Si": 0.03, "Hf": 0.03, "In": 0.38}, "threshold_shift_V": 0.261, "largest_force_left_eV_per_angstrom": 0.103, "dopants": {"In": {"effective_coordination_number": 4.68, "oxygen_bond_angstrom": 2.121, "share_of_its_oxygens_on_Si": 0.46, "share_of_its_oxygens_on_Hf": 0.46}}, "Si_O_Si_bridges": 40, "oxygens_on_one_Si": 16, "O_O_bonds": 0}, "structure_from_the_learned_potentials": {"cell_angstrom": [10.5, 10.5, 30.0], "elements": "O Si Si Si O O O Si O O O Si Si O Si O Si Si Si O Si O O Si O O O Si Si O O O O O Si O O Si O O Si O O O O Si O O Si O O O O Si O Si O O O Si Si O O Si O O O O O O O O O O O O O O O Hf O O O Hf O O O Hf O O Hf O Hf O O O O Hf O O O Hf O O Hf O O Hf Hf Hf O O O Hf O Hf O O O O O Hf Hf Hf Hf O O O Hf Hf O O Hf O O O Hf Hf Hf O Hf O O O O O O In O O O O O O O O O O In In In In In In O O In In In In O O In O", "tags": "001111000001101110010001101001100011101001111100110101001111100011011110122121111112121212212111211222211221211221212212121221111222122211212221111111111111111111111111111111", "positions_angstrom": [[3.377, 3.662, 5.905], [4.443, 4.417, 6.888], [7.378, 6.85, 8.889], [5.219, 1.815, 11.508], [4.953, 3.965, 14.208], [0.232, 6.345, 12.057], [4.053, 10.207, 8.353], [3.452, 9.07, 7.35], [10.32, 10.194, 5.718], [0.429, 7.787, 7.001], [9.6, 4.135, 7.216], [2.671, 9.716, 12.525], [4.316, 9.97, 10.024], [0.727, 4.237, 5.261], [4.736, 2.354, 14.372], [5.425, 0.525, 10.572], [0.514, 7.78, 11.408], [1.226, 7.245, 8.35], [0.24, 4.218, 8.335], [3.357, 2.165, 15.26], [5.361, 7.169, 6.833], [0.87, 9.965, 8.173], [9.397, 2.346, 5.227], [8.678, 9.062, 10.206], [0.679, 1.359, 10.028], [4.699, 8.564, 6.446], [6.64, 2.429, 12.008], [9.644, 3.925, 5.629], [10.428, 0.563, 8.848], [1.703, 8.436, 12.319], [9.084, 10.429, 9.467], [4.219, 6.012, 6.766], [7.773, 5.666, 7.86], [6.551, 6.678, 5.841], [10.485, 2.549, 10.879], [4.941, 5.138, 11.035], [10.216, 3.743, 9.8], [0.819, 9.331, 6.673], [6.121, 7.47, 12.683], [2.749, 7.837, 8.188], [1.814, 3.294, 6.107], [8.572, 7.958, 8.978], [0.921, 3.019, 12.124], [1.873, 0.232, 13.572], [5.984, 1.732, 15.186], [4.421, 8.303, 14.576], [6.019, 4.172, 6.496], [0.948, 5.666, 8.446], [6.237, 7.935, 11.157], [4.848, 8.488, 10.467], [9.992, 1.498, 7.595], [9.698, 8.716, 11.418], [1.41, 1.772, 5.697], [3.988, 4.228, 10.076], [2.364, 9.515, 6.222], [7.235, 5.285, 6.351], [4.043, 9.216, 13.291], [4.249, 2.728, 10.644], [0.889, 7.766, 9.839], [8.056, 2.044, 12.747], [8.428, 4.272, 15.0], [4.112, 3.984, 8.413], [5.928, 7.349, 8.361], [10.37, 1.303, 6.013], [7.008, 6.638, 10.451], [9.128, 2.0, 11.539], [1.483, 3.366, 7.705], [7.258, 9.184, 10.94], [3.03, 10.265, 11.03], [8.444, 3.345, 13.672], [2.487, 4.704, 10.379], [8.346, 4.826, 5.234], [1.336, 1.458, 21.031], [3.305, 5.323, 22.955], [10.304, 0.072, 22.952], [8.59, 1.466, 21.0], [6.804, 7.851, 22.765], [4.694, 3.824, 17.227], [10.249, 1.528, 18.863], [3.328, 8.004, 20.613], [3.365, 6.189, 19.214], [8.564, 4.116, 20.789], [4.994, 6.661, 21.142], [10.305, 3.849, 24.341], [1.674, 9.273, 21.127], [8.553, 2.556, 24.712], [4.874, 3.872, 20.341], [1.554, 1.186, 23.235], [6.67, 6.582, 19.153], [5.053, 7.808, 24.72], [3.305, 3.848, 24.338], [4.429, 8.731, 18.904], [5.056, 1.185, 23.235], [1.639, 6.611, 21.074], [1.886, 0.293, 17.433], [9.943, 4.741, 15.424], [3.303, 2.597, 22.751], [8.494, 0.34, 19.026], [8.092, 0.441, 17.051], [1.558, 4.996, 24.772], [3.304, 0.07, 22.949], [8.554, 6.441, 23.252], [1.554, 2.555, 24.706], [3.262, 0.886, 19.561], [1.555, 5.243, 19.26], [8.555, 10.252, 24.769], [10.305, 5.325, 22.959], [6.527, 7.923, 20.708], [10.303, 9.105, 24.348], [1.36, 10.473, 19.418], [2.506, 3.361, 18.715], [5.054, 2.554, 24.707], [10.297, 2.601, 22.754], [8.519, 5.598, 19.248], [5.055, 4.995, 24.77], [0.11, 7.928, 20.636], [10.295, 7.852, 22.766], [8.552, 7.809, 24.727], [7.082, 9.506, 19.556], [6.803, 2.599, 22.752], [8.557, 7.001, 20.934], [8.554, 1.189, 23.238], [6.782, 2.947, 20.648], [5.056, 6.437, 23.248], [6.806, 3.848, 24.34], [5.046, 0.871, 17.601], [5.147, 1.509, 21.117], [10.184, 4.107, 18.683], [5.212, 0.074, 19.536], [3.304, 9.104, 24.344], [6.806, 5.324, 22.957], [1.556, 10.251, 24.766], [10.225, 2.828, 20.591], [5.053, 10.251, 24.767], [1.552, 7.809, 24.719], [8.556, 4.997, 24.773], [5.154, 5.231, 18.811], [3.163, 2.642, 20.615], [6.804, 9.103, 24.346], [1.45, 3.995, 20.85], [1.554, 6.438, 23.249], [6.805, 0.071, 22.952], [3.302, 7.849, 22.764], [6.978, 4.124, 18.797], [1.824, 8.438, 18.947], [10.408, 6.514, 19.14], [4.449, 1.594, 12.963], [10.468, 6.581, 16.364], [8.113, 3.303, 16.32], [0.446, 1.673, 15.56], [4.979, 9.259, 21.168], [8.073, 0.661, 13.568], [9.935, 9.543, 19.615], [2.194, 4.424, 14.123], [5.968, 8.668, 15.271], [1.93, 5.928, 16.98], [4.913, 6.391, 16.993], [4.317, 6.673, 14.381], [3.583, 5.05, 15.639], [5.632, 5.509, 12.937], [10.078, 2.794, 17.029], [3.207, 7.76, 17.501], [1.585, 2.377, 14.0], [6.404, 2.483, 17.214], [7.315, 5.455, 14.73], [3.256, 8.738, 15.672], [3.275, 1.894, 17.382], [1.286, 10.031, 15.574], [6.785, 6.867, 16.208], [7.167, 10.49, 15.243], [10.49, 8.512, 15.816], [6.843, 1.596, 19.174], [1.71, 5.013, 12.199], [8.505, 6.459, 17.262]]}, "structure_after_r2SCAN": {"cell_angstrom": [10.5, 10.5, 30.0], "elements": "O Si Si Si O O O Si O O O Si Si O Si O Si Si Si O Si O O Si O O O Si Si O O O O O Si O O Si O O Si O O O O Si O O Si O O O O Si O Si O O O Si Si O O Si O O O O O O O O O O O O O O O Hf O O O Hf O O O Hf O O Hf O Hf O O O O Hf O O O Hf O O Hf O O Hf Hf Hf O O O Hf O Hf O O O O O Hf Hf Hf Hf O O O Hf Hf O O Hf O O O Hf Hf Hf O Hf O O O O O O In O O O O O O O O O O In In In In In In O O In In In In O O In O", "tags": "001111000001101110010001101001100011101001111100110101001111100011011110122121111112121212212111211222211221211221212212121221111222122211212221111111111111111111111111111111", "positions_angstrom": [[3.377, 3.662, 5.905], [4.443, 4.417, 6.888], [7.373, 6.844, 8.885], [4.996, 1.799, 11.363], [4.681, 3.877, 14.0], [0.022, 6.315, 11.964], [4.053, 10.207, 8.353], [3.452, 9.07, 7.35], [10.32, 10.194, 5.718], [0.429, 7.787, 7.001], [9.6, 4.135, 7.216], [2.513, 9.662, 12.37], [4.237, 9.907, 9.979], [0.727, 4.237, 5.261], [4.468, 2.275, 14.155], [5.304, 0.5, 10.496], [0.383, 7.748, 11.358], [1.226, 7.245, 8.35], [0.24, 4.218, 8.335], [3.084, 2.061, 15.015], [5.361, 7.169, 6.833], [0.87, 9.965, 8.173], [9.397, 2.346, 5.227], [8.62, 9.088, 10.169], [0.621, 1.377, 10.042], [4.699, 8.564, 6.446], [6.402, 2.448, 11.835], [9.644, 3.925, 5.629], [10.428, 0.563, 8.848], [1.606, 8.323, 12.279], [9.061, 10.436, 9.429], [4.219, 6.012, 6.766], [7.773, 5.666, 7.86], [6.551, 6.678, 5.841], [10.314, 2.551, 10.806], [5.083, 4.979, 10.894], [10.14, 3.772, 9.762], [0.819, 9.331, 6.673], [6.026, 7.463, 12.639], [2.749, 7.837, 8.188], [1.814, 3.294, 6.107], [8.55, 7.966, 8.963], [0.706, 3.068, 12.041], [1.642, 0.18, 13.339], [5.711, 1.63, 14.95], [4.156, 8.198, 14.341], [6.019, 4.172, 6.496], [0.948, 5.666, 8.446], [6.193, 7.935, 11.122], [4.787, 8.444, 10.437], [9.992, 1.498, 7.595], [9.624, 8.754, 11.398], [1.41, 1.772, 5.697], [3.94, 4.228, 10.033], [2.364, 9.515, 6.222], [7.235, 5.285, 6.351], [3.906, 9.223, 13.118], [3.954, 2.688, 10.567], [0.818, 7.78, 9.811], [7.806, 1.998, 12.53], [8.106, 4.168, 14.809], [4.112, 3.984, 8.413], [5.928, 7.349, 8.361], [10.37, 1.303, 6.013], [7.008, 6.649, 10.452], [8.923, 1.994, 11.366], [1.483, 3.366, 7.705], [7.184, 9.203, 10.878], [2.875, 10.168, 10.872], [8.175, 3.273, 13.479], [2.522, 4.898, 10.392], [8.346, 4.826, 5.234], [0.931, 1.279, 20.68], [2.901, 5.126, 22.58], [9.9, -0.124, 22.577], [8.189, 1.295, 20.644], [6.4, 7.654, 22.39], [4.309, 3.717, 17.011], [9.869, 1.373, 18.52], [2.919, 7.839, 20.26], [2.948, 6.038, 18.897], [8.184, 3.95, 20.478], [4.636, 6.444, 20.726], [9.901, 3.652, 23.966], [1.272, 9.11, 20.794], [8.149, 2.359, 24.338], [4.46, 3.682, 20.007], [1.15, 0.989, 22.86], [6.313, 6.51, 18.734], [4.65, 7.611, 24.346], [2.901, 3.651, 23.963], [4.044, 8.562, 18.56], [4.652, 0.988, 22.86], [1.229, 6.439, 20.722], [1.522, 0.082, 17.108], [9.623, 4.597, 15.236], [2.899, 2.4, 22.377], [8.119, 0.176, 18.669], [7.771, 0.222, 16.721], [1.154, 4.799, 24.397], [2.9, -0.127, 22.574], [8.15, 6.244, 22.877], [1.15, 2.358, 24.331], [2.861, 0.725, 19.233], [1.151, 5.091, 18.914], [8.151, 10.055, 24.394], [9.901, 5.128, 22.585], [6.133, 7.781, 20.341], [9.9, 8.908, 23.973], [0.96, 10.315, 19.076], [2.039, 3.177, 18.363], [4.651, 2.358, 24.332], [9.893, 2.404, 22.379], [8.141, 5.449, 18.92], [4.651, 4.798, 24.396], [-0.285, 7.772, 20.28], [9.892, 7.655, 22.391], [8.148, 7.612, 24.352], [6.688, 9.382, 19.248], [6.399, 2.402, 22.378], [8.155, 6.831, 20.578], [8.15, 0.992, 22.863], [6.401, 2.777, 20.304], [4.653, 6.24, 22.874], [6.402, 3.651, 23.965], [4.651, 0.732, 17.286], [4.786, 1.314, 20.748], [9.776, 3.957, 18.387], [4.822, -0.087, 19.172], [2.901, 8.907, 23.969], [6.403, 5.127, 22.582], [1.152, 10.054, 24.391], [9.833, 2.671, 20.252], [4.65, 10.054, 24.392], [1.148, 7.612, 24.344], [8.152, 4.8, 24.398], [4.766, 5.151, 18.584], [2.75, 2.488, 20.259], [6.401, 8.906, 23.972], [1.064, 3.826, 20.522], [1.151, 6.241, 22.874], [6.402, -0.126, 22.577], [2.898, 7.652, 22.389], [6.578, 4.027, 18.536], [1.425, 8.276, 18.634], [10.025, 6.37, 18.79], [4.215, 1.486, 12.775], [10.125, 6.472, 16.065], [7.759, 3.191, 16.105], [0.131, 1.54, 15.288], [4.569, 9.069, 20.823], [7.79, 0.589, 13.299], [9.546, 9.379, 19.27], [1.888, 4.37, 14.041], [5.638, 8.572, 15.123], [1.544, 5.812, 16.723], [4.529, 6.26, 16.723], [4.054, 6.579, 14.091], [3.323, 4.949, 15.414], [5.542, 5.459, 12.807], [9.746, 2.664, 16.726], [2.785, 7.627, 17.166], [1.33, 2.311, 13.826], [5.998, 2.401, 16.934], [7.005, 5.361, 14.534], [2.895, 8.586, 15.349], [2.865, 1.725, 17.077], [0.927, 9.89, 15.226], [6.425, 6.784, 16.032], [6.847, 10.36, 14.92], [10.138, 8.372, 15.447], [6.488, 1.466, 18.794], [1.543, 5.031, 12.12], [8.181, 6.337, 16.966]]}, "run_times": ["melt and quench of 2 cells with the learned potential PET-MAD, 64 runs (174 atoms): 3,226 to 5,689 s each on 4 vCPUs (AMD EPYC, Intel Xeon).", "r²SCAN relaxation, 127 runs (174 atoms): 132 to 1,174 s each on 16 vCPUs (AMD EPYC, Intel Xeon).", "HSE06 single point, 4 runs (174 atoms): 539 to 1,012 s each on 16 vCPUs (AMD EPYC, Intel Xeon)."]}